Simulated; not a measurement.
{"formula": "Mg3TiTa3N8", "space_group": "R-3m", "property": "plasma frequency and Fermi velocity", "method": {"name": "r²SCAN", "program": "The DFT code and BoltzTraP2 26.3.1", "known_error": "In our tests on 28 metals, its plasma frequencies missed the measured ones by 13% in the median and were mostly too high, most of all in the magnets Fe and FeSn, at 1.7 and 2.6 times the measured."}, "notes": ["BoltzTraP2 interpolated the bands from 146 irreducible k-points. The sums over the Fermi surface are at 300 K, without spin–orbit coupling. The plasma frequency is Drude's, unscreened. All electrons are taken to have one mean free path λ, which isn't calculated. Correlations that make electrons heavier are left out."], "values": {"plasma_frequency_eV": 3.15, "rms_fermi_velocity_1e5_m_per_s": 4.91, "resistivity_times_mean_free_path_1e-16_ohm_m2": 24.8, "lowest_plasma_frequency_eV": 2.6, "highest_plasma_frequency_eV": 3.4, "resistivity_times_mean_free_path_along_best_axis_1e-16_ohm_m2": 22.4, "resistivity_times_mean_free_path_along_worst_axis_1e-16_ohm_m2": 31.8}, "structure": {"cell": {"a": 6.097, "c": 15.228}, "sites": [["Mg", "9d", 0.5, 0, 0.5], ["Ti", "3a", 0, 0, 0], ["Ta", "9e", 0.5, 0, 0], ["N", "6c", 0, 0, 0.2526], ["N", "18h", 0.1639, 0.8361, 0.0739]], "relaxed_in": "r²SCAN", "starting_structure": "a calculated one from the Alexandria database"}, "ground_state": {"method": "r²SCAN", "program": "dft", "energy_above_hull_meV_per_atom": 90, "magnetic_order": "none"}, "notes_on_the_results": {"notes": ["The plasma frequency is 3.40 eV in the ab plane and 2.60 along c, with a root mean square of 3.15. On their own k-mesh, these sums have 0.17 states per eV and atom at the Fermi level.", "The resistivity times λ is 22.4 × 10⁻¹⁶ Ω m² in the ab plane and 31.8 along c, with a harmonic mean of 24.8.", "The remaining notes are on the crystal's structure and ground state.", "The ground state's Fermi level lies about 1.0 eV above a gap of about 0.5 eV, with 1 electron between them for every 15 atoms."]}, "run_times": {"this_property": ["r²SCAN single point with band energies, 3 runs (15 atoms, 7×7×7 k-mesh): from 7 s (bands at 55 k-points) to 18 s (bands at 320 k-points) on 16 vCPUs (AMD EPYC), summing to 34 s.", "BoltzTraP2, band interpolation and Boltzmann transport, 2 runs (15 atoms, 3 bands): 3 s (55 irreducible k-points) and 3 s (146 irreducible k-points) on 4 vCPUs (AMD EPYC).", "Together these used 9.5 vCPU-minutes."]}}